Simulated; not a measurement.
{"formula": "Ca7Bi3N2", "space_group": "I4/mmm", "property": "Bader charges", "method": {"name": "r²SCAN+rVV10, with Bader's analysis of the density", "program": "our DFT code", "known_error": "In our tests on over 100 crystals, our DFT code's and VASP's mean charges of an element differed by 0.01 e in the median, and by about 0.3 e at most, in perchlorates, where our DFT code's match a calculation with all the electrons."}, "notes": ["Sites are numbered by element in the order of the structure's list, and are given only where an element's atoms differ by 0.05 e or more.", "A Bader charge is not an oxidation state: in a salt it's usually smaller, and in an alloy it also counts how the atoms share the space.", "Our own script averages the atoms' charges, and gives any maximum of the density on a bond between two like atoms of a non-metal or metalloid to those atoms.", "Electrons between the atoms, as in an electride, count as an atom's unless the density has a maximum there.", "The values leave out spin–orbit coupling."], "structure": {"cell": {"a": 4.832, "c": 25.872}, "sites": [["Ca", "2a", 0, 0, 0], ["Ca", "4e", 0, 0, 0.1914], ["Ca", "8g", 0, 0.5, 0.095], ["Bi", "2b", 0, 0, 0.5], ["Bi", "4e", 0, 0, 0.3172], ["N", "4e", 0, 0, 0.0948]], "relaxed_in": "r²SCAN+rVV10", "starting_structure": "a calculated one from the Alexandria database"}, "values": {"mean_charges_e": {"Ca": 1.38, "Bi": -1.9, "N": -1.99}, "charges_of_unlike_sites_e": {"Bi1": -1.98, "Bi2": -1.85}, "mean_basin_volumes_Å3": {"Ca": 14.5, "Bi": 53.8, "N": 19.6}}, "ground_state": {"method": "r²SCAN+rVV10", "program": "our DFT code", "energy_above_hull_meV_per_atom": 29, "magnetic_order": "none"}, "run_times": {"this_property": ["Our DFT code, r²SCAN+rVV10 single point with Bader charges (12 atoms, 288 k-points): 28 s on 4 vCPUs (AMD EPYC)."]}}